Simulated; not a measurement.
{"step": "CH3C(C)CCH2* → CH3C(C)CCH* + H*", "face": "Ru(0001)", "about": "Part of a network of reactions for the thermal atomic layer deposition of Ru on itself. The slab was cut from the crystal at rev-vdW-DF2's lattice (a = 2.711, c = 4.276 Å), and is 6.4 Å thick, with its lowest 50% of atoms held. In rev-vdW-DF2's tests of this slab with Cl, CO and an adatom, a finer k-mesh than the energies' moved an energy of adsorption by up to 0.01 eV (0.5%), a wider cell (where the site was the same) by 0.01 eV (0.6%), and more held layers by 0.07 eV (3.3%), where the percentages are of those energies' mean size.", "method": "Plane-wave PAW DFT in our DFT code. rev-vdW-DF2 made the structures and vibrations, from starts that learned potentials proposed, and r²SCAN+rVV10, optB88-vdW and RPBE are single points on those structures. optB88-vdW is close kin to rev-vdW-DF2, so their agreement shows little, and RPBE has no dispersion, so it binds large fragments too weakly. A star marks what is adsorbed. Each fragment is alone in its cell on a clean face, where a film that grows is crowded and rough. Energies are electronic, with no zero-point energy unless they say so. The slab is Ru64, with its lowest 32 atoms held, in a cell of 1.02 nm² by 25 Å, with a dipole correction. Its k-mesh is 2×2 shifted for structures and 3×3 shifted for energies, which are extrapolated from a Gaussian smearing of 0.2 eV. Each energy had a search for lower electronic states. rev-vdW-DF2's also tested for a magnet, and the other methods have spin only where it found one. Wavenumbers are with the slab held still, so by the reduced mass the stretch of a bond to one of its atoms is too low, by up to about half where that atom is much the lighter. Reactants and products are each at their lowest found, and apart, from runs that aren't among those timed here. Atoms count as bonded within 1.22 times the sum of their covalent radii plus 0.1 Å, and hollows of different stacking aren't told apart.", "search": "The learned potential PET-MAD began 18 scans and 40 guesses with the bonds half made, and refined the lowest, which it also tried at 24 other places. Another learned potential climbed from 32 copies of the lowest tops. DFT tried 2 of the lowest paths, and a lower one may exist. Moves between sites and conformers are taken to be faster than the step. One calculator jumped between all these structures, which is the likely cause of any warning on its trajectory's energy.", "known_errors": ["Against 15 barriers of small molecules on Ru, Rh, Ir and NiAl, derived from measurements (three are those of functionals that match molecular beams, one of them RPBE), the mean absolute error was 0.41 eV (46% of the mean size) in rev-vdW-DF2, 0.50 (55%) in r²SCAN+rVV10, 0.35 (39%) in optB88-vdW and 0.16 (18%) in RPBE. On average rev-vdW-DF2 put the 7 from the gas 0.56 eV (77%) too low, the 5 splittings on the surface 0.29 eV (31%) too low and the 3 recombinations 0.28 eV (22%) too high. In rev-vdW-DF2, 29 differences between them of over 0.2 eV (0.87 on average) were 58% off, and 86% had the right sign. So rev-vdW-DF2 missed our pass mark (0.2 eV and 25%, with differences under 50% off and 85% right in sign). RPBE met it. Trends between faces are barely tested. No measured case had a halogen, a precursor or a large ligand, or was on Mo or a silicide.", "A random 162 steps were searched again on PET-MAD alone, about three times as hard and from another seed. In rev-vdW-DF2 its top was over 0.1 eV lower (about 14% of a typical barrier) in 24, and that much higher in 11. Only 10 of the lower ones were converged saddles that lead to the products, and those were at most 0.5 eV lower.", "As a test of the program alone, VASP made r²SCAN+rVV10 single points on the same structures for 1099 steps of smaller fragments without spin. Its barriers differed from our DFT code's by a mean 0.004 eV (0.6% of their mean size), and by at most 0.03."], "outcome": "The top is a saddle that was converged on DFT's forces, with a negative curvature along its mode. DFT relaxations from its two sides gave the structures before and after it. Those could stop at 0.05 eV/Å, so either may be a shelf and no true minimum.", "top_above_the_reactants_eV": {"rev-vdW-DF2": 0.38, "r²SCAN+rVV10": 0.34, "optB88-vdW": 0.48, "RPBE": 0.42, "range": "0.14 eV, 35% of their mean size (0.14 eV without RPBE)"}, "reaction_energy_eV": {"rev-vdW-DF2": -0.32, "r²SCAN+rVV10": -0.39, "optB88-vdW": -0.21, "RPBE": -0.26, "range": "0.18 eV, 61% of their mean size (0.18 eV without RPBE)", "signs": "agree"}, "rates": {"about": "By transition-state theory, at kT/h over the highest in free energy of the top and the two sides, with no tunnelling, diffusion or count of equivalent paths. Where two fragments meet, a constant is per site, and is to be multiplied by both coverages. The adsorbate's atoms vibrate harmonically on a rigid slab, with imaginary modes and those under 50 cm⁻¹ raised to that, which understates the entropy of what is loosely bound.", "°C": [200, 300, 400], "forward": {"rev-vdW-DF2_zero_point_change_to_the_top_eV": -0.14, "rev-vdW-DF2_prefactor_over_the_top_at_300_°C_per_s": "9.7e+12", "log10_rate_constant_per_s": {"rev-vdW-DF2": [10.3, 10.9, 11.2], "r²SCAN+rVV10": [10.7, 11.2, 11.5], "optB88-vdW": [9.3, 10.0, 10.5], "RPBE": [9.9, 10.5, 10.9], "range": [1.4, 1.2, 1.0], "range_without_RPBE": [1.4, 1.2, 1.0]}}, "backward": {"rev-vdW-DF2_zero_point_change_to_the_top_eV": 0.0, "rev-vdW-DF2_prefactor_over_the_top_at_300_°C_per_s": "1.0e+13", "log10_rate_constant_per_s": {"rev-vdW-DF2": [5.6, 6.9, 7.9], "r²SCAN+rVV10": [5.2, 6.6, 7.6], "optB88-vdW": [5.6, 7.0, 7.9], "RPBE": [5.7, 7.0, 8.0], "range": [0.5, 0.4, 0.4], "range_without_RPBE": [0.4, 0.4, 0.3]}}}, "in_rev-vdW-DF2": {"apart": {"CH3C(C)CCH2*": "C to 3 Ru; C to 1 Ru (×2); C to 2 Ru", "CH3C(C)CCH*": "C to 3 Ru; C to 1 Ru; C to 2 Ru (×2)", "H*": "H to 3 Ru"}, "along_the_path": {"before": {"eV_against_the_top_on_the_structures_mesh": -0.17, "parting_C8–H10_Å": 1.17, "bonded": "C to 3 Ru; C to 1 Ru; C to 2 Ru (×2); H to 1 Ru"}, "top": {"eV_against_the_top_on_the_structures_mesh": 0.0, "parting_C8–H10_Å": 1.52, "bonded": "C to 3 Ru; C to 1 Ru; C to 2 Ru (×2); H to 1 Ru"}, "after": {"eV_against_the_top_on_the_structures_mesh": -0.69, "parting_C8–H10_Å": 2.75, "bonded": "C to 3 Ru; C to 1 Ru; C to 2 Ru (×2); H to 3 Ru"}}, "at_the_top": {"bonds_to_the_slab_Å": {"C1–Ru(s)": [1.99, 2.01, 2.1], "C2–Ru(s)": [2.24], "C7–Ru(s)": [2.06, 2.17], "C8–Ru(s)": [2.08, 2.29], "H10–Ru(s)": [1.68]}, "own_bonds_Å": {"C1–C2": 1.45, "C2–C3": 1.5, "C2–C7": 1.42, "C7–C8": 1.41}, "bader_charge_e": -0.89, "bader_charges_e": {"C1": -0.51, "C2": -0.01, "C3": 0.04, "C7": -0.29, "C8": -0.25}, "work_function_eV": {"clean": 5.3, "with_it": 4.56}, "d_band_centre_of_the_bonded_atoms_when_clean_eV": -1.46, "largest_move_of_a_slab_atom_Å": 0.13, "wavenumbers_cm-1": "826i 105 154 163 243 273 293 375 424 493 512 565 583 636 773 858 958 1000 1080 1128 1248 1347 1419 1422 1466 1782 2933 2997 3026 3032", "structure_Å": "C1 0.00 0.00 1.26; C2 -0.29 1.09 2.17; C3 0.53 1.42 3.38; H4 0.10 0.92 4.26; H5 0.52 2.51 3.57; H6 1.56 1.08 3.26; C7 -1.37 1.87 1.68; C8 -2.06 3.09 1.80; H9 -2.70 3.35 2.64; H10 -1.22 4.35 1.77; Ru(s) -1.43 -0.74 0.05; Ru(s) 0.06 1.72 0.05; Ru(s) 1.45 -0.71 0.09; Ru(s) -2.70 1.68 0.11; Ru(s) -1.36 4.10 0.11"}}, "run_times": ["a search for a fragment's poses with the learned potential PET-MAD (74 atoms): 211 s on 16 vCPUs (AMD EPYC).", "a search for a step's saddles with the learned potential PET-MAD (74 atoms): 563 s on 16 vCPUs (AMD EPYC).", "rev-vdW-DF2 search for a saddle and its ends in our DFT code, with the learned potential PET-MAD choosing the steps (74 atoms): 555 s on 16 vCPUs (AMD EPYC).", "rev-vdW-DF2 relaxation of a slab in our DFT code (64 atoms): 29 s on 16 vCPUs (AMD EPYC).", "rev-vdW-DF2 single point on a slab in our DFT code, with a search for lower electronic states, 3 runs (64 to 74 atoms): 18 to 319 s each on 16 vCPUs (AMD EPYC).", "r²SCAN+rVV10 single point on a slab in our DFT code, with a search for lower electronic states, 2 runs (64 to 74 atoms): 115 to 137 s each on 16 vCPUs (AMD EPYC).", "optB88-vdW single point on a slab in our DFT code, with a search for lower electronic states, 2 runs (64 to 74 atoms): 35 to 47 s each on 16 vCPUs (AMD EPYC).", "RPBE single point on a slab in our DFT code, with a search for lower electronic states, 2 runs (64 to 74 atoms): 31 to 44 s each on 16 vCPUs (AMD EPYC).", "searches for saddles and their ends with a learned potential, and not DFT (74 atoms): 14 s on one shared H100.", "rev-vdW-DF2 force constants of an adsorbate by finite differences in our DFT code, 2 runs (74 atoms): 339 to 395 s each on 16 vCPUs (AMD EPYC)."]}